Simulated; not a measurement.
{"subject": "A step of wet etching: the In–O bond of [In(OH)₃–OSi(OH)₃]⁻, attacked in water by H₂O₂, keeping its O–O bond, with 3 further water molecules", "context": "The cluster is a free molecule that stands for one site of a silicate of In, with no lattice to hold it. A metal starts with at most four neighbours here, fewer than it has in many solids, and so may react far more easily than its film. Its levels include its uptake of water, which is taken to be fast, so they aren't like for like with a nonmetal's. It can take up only the case's own few waters, which it shares with any second metal, so it may still have too few. The etchant is met in peroxide baths. Clusters and etchants are crossed systematically, so this needn't be a workable etch, and one step's rate isn't a film's etch rate.", "cluster_smiles": "O[Si](O)(O)[O:2][In-:1]([OH])([OH])[OH]", "etchant_smiles": "[OH:3]O", "numbered_atoms": "1 is the centre, 2 leaves it, and 3 or an atom like it attacks. Protons on N, O, S and halogens are free to move, so the names are of the starting forms.", "total_charge": -1, "method": {"search": "A learned potential (OrbMol-v2), with a correction for the solvent that we fitted to DFT, searched at random for the complexes, intermediates and saddles, with protons passing directly or by way of the other molecules. It kept only paths on which the named etchant breaks the named bond, though a water may bind the centre too, and which leave the cluster's other bonds whole. So an attack by another of the molecules, on another bond or on a capping group may be faster. It also left out structures with a further bridge to a metal, which can be much lower. Most of that search ran on a quicker network that we taught to copy the potential, which then refined the lowest. A second search tried more of the waters on each metal, and other ways of sharing them and their protons, at the minima and saddles of the likelier paths, and a third did so again at those that then seemed to decide the barrier. DFT converged those that seemed clearly lower, and ωB97M-V chose among them. B3LYP-D4 binds each of a metal's ligands about 10 kJ/mol more weakly than ωB97M-V. That, and its liking for H₃O⁺, were then allowed for in choosing those forms, the paths and the side wells. All structures are closed shells, so no path by way of radicals, or of the solid's own electrons and holes, was searched.", "structures_and_vibrations": "B3LYP-D4 in PySCF, in a C-PCM continuum of water with SMD's radii (but at least 2 Å for metals), then converged the lowest candidates, followed each saddle downhill to both its ends by relaxations in short steps, and gave the vibrations, by differences of its forces. Its basis is def2-SVP on H to F, and def2-TZVP on heavier atoms without the main groups' f functions, with diffuse functions on N, chalcogens and halogens. Every structure, vibration and energy here is from DFT or beyond. ", "energies": "Final energies are single points by PySCF, in the def2-TZVPD basis with density fitting, in SMD's continuum of water at 25 °C, with SMD18's radii for Br and I and at least 2 Å for each metal. Elements past Kr have def2's scalar-relativistic core potentials, and there is no other relativity, no spin–orbit coupling and no counterpoise correction. The second continuum is C-PCM, with 1.2 times the van der Waals radii (1.32 Å for H, and at least 2.4 Å for metals) and no surface tensions. The values in a vacuum are on the same structures. There most ions with two or more negative charges don't bind their last electrons, which only the basis holds in. CCSD(T) is a composite estimate of its basis limit in a vacuum, with ωB97M-V's solvation energy added: Hartree–Fock in quadruple zeta, MP2's correlation extrapolated from triple and quadruple zeta (both by PySCF), and Psi4's DLPNO-CCSD(T) less its local MP2 in triple zeta, with its normal cut-offs, but for a tight one on pairs and looser ones on triples. The bases are jun-cc-pV(n+d)Z for H, B to F and Al to Cl, cc-pwCVnZ for the d block, and aug-cc-pwCVnZ less its highest diffuse shell for the heavier p block, with core potentials from Cu on. The d block's outer cores and the heavier p block's d shells are correlated, and other cores are frozen. On 14 small reactions of ours, the local approximation was 0.014 eV (0.6% of their mean size) from canonical CCSD(T) on average, and at most 0.04 eV (3%), and bound every complex a little too weakly.", "charges_and_bond_orders": "Charges, Wiberg's bond orders (both in intrinsic atomic orbitals) and frontier levels are ωB97M-V's in SMD. Atoms are numbered by their lines in that point's own structure, and angles are in degrees.", "free_energies": "A free energy adds to each method's energy the zero-point and thermal terms of a rigid rotor and harmonic oscillator, with Grimme's free-rotor entropy for soft modes, at 1 mol/L. Each state is the lowest arrangement that was found for it, with no symmetry number or entropy of conformers, so values are for one bond. Changes of conformer and of hydrogen bonds, the moves of protons away from an intermediate's centre or within the reactants' and products' complexes, and a metal's uptake of water are all taken to be fast.", "barriers_and_rates": "The barrier is the largest rise in free energy along the path, from the separate reactants, their complex, or any intermediate that is reached before that rise's top. B3LYP-D4, with estimated thermal terms, judges which minima off the path are so reached. But where such a minimum seemed deep enough to raise the barrier, and its way in lay within about 30 kJ/mol of that top, ωB97M-V at 25 °C settles it for all methods. Every method's barrier is along the path that is lowest by ωB97M-V, which needn't be its own lowest. Rates are Eyring's, with no tunnelling or recrossing. The continuum is that of pure water at 25 °C at every temperature, which is a rough stand-in for a hot or concentrated bath, and its own entropy is counted in the energy. Bringing molecules together costs a gas's entropy here, so a barrier from the separate reactants probably grows too fast with temperature, by roughly 15 kJ/mol in 100 K, and these rates give no reliable activation energy."}, "known_errors": "These calculations missed their check against measurements, in every method. On 31 measured rates of molecules in water, ωB97M-V's barriers are 13 kJ/mol (17%) off on average, which is over a hundredfold in rate. It orders 49 of 53 clearly different pairs of molecules' rates rightly, but its differences are about as far off as the measured ones are large. Against 19 etch rates of Si, Ge and their compounds, each taken as one site's barrier, it's 27 kJ/mol (30%) off, and orders only 16 of 21 clear pairs rightly, so it doesn't predict selectivities. Its 22 activation energies are 30 kJ/mol (51%) too low on average. No molecule tested an oxidation, fluoride's attack on Si, or any bond of Si or Ge but Si–O, and nothing tested HfO₂, ZrO₂, a low-k film or any III–V compound but AlN. For metals, ωB97M-V's barriers are 15 kJ/mol (29%) too low on average for eight exchanges on dissolved Al and Ga. Against nine etch rates of metals' oxides they are 44 (54%) too low, and order only 8 of 14 clear pairs rightly. In our own tests, three new searches in place of the one, with an earlier and less thorough way of following them up, moved 102 barriers by 4 kJ/mol (6%) on average, 13 of them by over 10, and by at most 26. Converging and vibrating the structures again in a triple-zeta basis on every atom moved 21 smaller cases' barriers by 1.2 kJ/mol (1.4%) on average, and by at most 4. The forces leave out the grid's response. Adding it, on a finer grid, moved 34 structures' free energies by 0.3 kJ/mol on average (0.4% of a typical barrier), and by at most 3.", "separate_reactants": {"about": "The zero of every level is the cluster alone at 1 mol/L, and the etchant together with its waters at 1 mol/L, each in the continuum. Its metal has taken up no more water there, so the other levels include any that it then binds.", "cluster": {"centre": "In6", "centre's_charge": 1.62, "centre's_neighbours": [{"atoms": "In6–O5", "group": "O(Si), which leaves", "length_ang": 2.09, "bond_order": 0.47, "charge": -1.09, "hydrogen_bonds_accepted": 0}, {"atoms": "In6–O7", "group": "OH", "length_ang": 2.064, "bond_order": 0.58, "charge": -1.01, "hydrogen_bonds_accepted": 0, "angle_from_the_leaving_atom": 111}, {"atoms": "In6–O8", "group": "OH", "length_ang": 2.096, "bond_order": 0.5, "charge": -0.96, "hydrogen_bonds_accepted": 1, "angle_from_the_leaving_atom": 98}, {"atoms": "In6–O9", "group": "OH", "length_ang": 2.063, "bond_order": 0.58, "charge": -1.01, "hydrogen_bonds_accepted": 0, "angle_from_the_leaving_atom": 105}], "highest_filled_eV": -10.406, "lowest_empty_eV": 0.214}, "etchant_with_its_waters": {"molecules": "H₂O₂ + 3 H₂O", "highest_filled_eV": -10.452}}, "mechanism": "binding first: the metal takes a new group, beside its waters or in place of one, and the bond breaks afterwards", "lowest_path_found": [{"point": "the reactants' complex", "molecules": "InSiH₁₀O₉⁻ + H₂O₂ + H₂O", "free_energy_at_25_C_kJ_per_mol": {"ωB97M-V": -11.0, "PBE0-D3(BJ)": -5.7, "r²SCAN-D4": -27.1, "LC-ωPBE-D3(BJ)": -3.9, "ωB97M-V in C-PCM": -21.8}, "energy_without_thermal_terms_by_ωB97M-V_kJ_per_mol": -81.3, "centre": "In6", "centre's_charge": 1.54, "centre's_neighbours": [{"atoms": "In6–O5", "group": "O(Si), which leaves", "length_ang": 2.172, "bond_order": 0.38, "charge": -1.05, "hydrogen_bonds_accepted": 1}, {"atoms": "In6–O7", "group": "OH", "length_ang": 2.123, "bond_order": 0.46, "charge": -0.96, "hydrogen_bonds_accepted": 1, "angle_from_the_leaving_atom": 94}, {"atoms": "In6–O8", "group": "OH", "length_ang": 2.126, "bond_order": 0.47, "charge": -0.95, "hydrogen_bonds_accepted": 1, "angle_from_the_leaving_atom": 100}, {"atoms": "In6–O9", "group": "OH", "length_ang": 2.131, "bond_order": 0.46, "charge": -0.94, "hydrogen_bonds_accepted": 1, "angle_from_the_leaving_atom": 94}, {"atoms": "In6–O13", "group": "OH₂", "length_ang": 2.375, "bond_order": 0.22, "charge": -0.74, "hydrogen_bonds_accepted": 0, "angle_from_the_leaving_atom": 85}, {"atoms": "In6–O14", "group": "OH₂", "length_ang": 2.381, "bond_order": 0.21, "charge": -0.72, "hydrogen_bonds_accepted": 0, "angle_from_the_leaving_atom": 167}]}, {"point": "saddle 1", "what": "Between the two ends of its descents, In6–O10 forms.", "unstable_mode_per_cm": "40i", "that_mode_mostly_changes": ["In6–O10"], "free_energy_at_25_C_kJ_per_mol": {"ωB97M-V": -1.9, "PBE0-D3(BJ)": -0.2, "r²SCAN-D4": -15.5, "LC-ωPBE-D3(BJ)": 2.7, "ωB97M-V in C-PCM": -12.7}, "energy_without_thermal_terms_by_ωB97M-V_kJ_per_mol": -73.8, "centre": "In6", "centre's_charge": 1.55, "centre's_neighbours": [{"atoms": "In6–O5", "group": "O(Si), which leaves", "length_ang": 2.159, "bond_order": 0.39, "charge": -1.06, "hydrogen_bonds_accepted": 1}, {"atoms": "In6–O7", "group": "OH", "length_ang": 2.093, "bond_order": 0.5, "charge": -0.94, "hydrogen_bonds_accepted": 1, "angle_from_the_leaving_atom": 94}, {"atoms": "In6–O8", "group": "OH", "length_ang": 2.088, "bond_order": 0.51, "charge": -0.94, "hydrogen_bonds_accepted": 1, "angle_from_the_leaving_atom": 97}, {"atoms": "In6–O9", "group": "OH", "length_ang": 2.102, "bond_order": 0.49, "charge": -0.96, "hydrogen_bonds_accepted": 1, "angle_from_the_leaving_atom": 94}, {"atoms": "In6–O10", "group": "OH(O)", "length_ang": 3.057, "bond_order": 0.07, "charge": -0.44, "hydrogen_bonds_accepted": 0, "angle_from_the_leaving_atom": 91}, {"atoms": "In6–O14", "group": "OH₂", "length_ang": 2.385, "bond_order": 0.22, "charge": -0.72, "hydrogen_bonds_accepted": 0, "angle_from_the_leaving_atom": 173}]}, {"point": "intermediate 1", "what": "an intermediate with the bond whole, and a new group other than water on the metal", "molecules": "InSiH₁₀O₁₀⁻ + 2 H₂O", "free_energy_at_25_C_kJ_per_mol": {"ωB97M-V": -5.7, "PBE0-D3(BJ)": -1.3, "r²SCAN-D4": -23.1, "LC-ωPBE-D3(BJ)": 2.5, "ωB97M-V in C-PCM": -19.8}, "energy_without_thermal_terms_by_ωB97M-V_kJ_per_mol": -80.1, "centre": "In6", "centre's_charge": 1.53, "centre's_neighbours": [{"atoms": "In6–O5", "group": "O(Si), which leaves", "length_ang": 2.172, "bond_order": 0.38, "charge": -1.06, "hydrogen_bonds_accepted": 1}, {"atoms": "In6–O7", "group": "OH", "length_ang": 2.125, "bond_order": 0.47, "charge": -0.96, "hydrogen_bonds_accepted": 1, "angle_from_the_leaving_atom": 95}, {"atoms": "In6–O8", "group": "OH", "length_ang": 2.108, "bond_order": 0.48, "charge": -0.94, "hydrogen_bonds_accepted": 1, "angle_from_the_leaving_atom": 96}, {"atoms": "In6–O9", "group": "OH", "length_ang": 2.118, "bond_order": 0.47, "charge": -0.95, "hydrogen_bonds_accepted": 1, "angle_from_the_leaving_atom": 94}, {"atoms": "In6–O10", "group": "OH(O)", "length_ang": 2.495, "bond_order": 0.19, "charge": -0.41, "hydrogen_bonds_accepted": 0, "angle_from_the_leaving_atom": 90}, {"atoms": "In6–O14", "group": "OH₂", "length_ang": 2.372, "bond_order": 0.22, "charge": -0.72, "hydrogen_bonds_accepted": 0, "angle_from_the_leaving_atom": 171}], "imaginary_modes_counted_as_real_per_cm": ["17i"]}, {"point": "saddle 2", "what": "Between the two ends of its descents, H21 moves from O10 to O13 and H25 moves from O13 to O5.", "unstable_mode_per_cm": "1106i", "that_mode_mostly_changes": ["O13–H25", "O5–H25", "O10–H21", "O13–H21"], "free_energy_at_25_C_kJ_per_mol": {"ωB97M-V": 19.9, "PBE0-D3(BJ)": 14.1, "r²SCAN-D4": -12.8, "LC-ωPBE-D3(BJ)": 20.7, "ωB97M-V in C-PCM": 6.9}, "energy_without_thermal_terms_by_ωB97M-V_kJ_per_mol": -35.0, "centre": "In6", "centre's_charge": 1.53, "centre's_neighbours": [{"atoms": "In6–O5", "group": "OH(Si), which leaves", "length_ang": 2.262, "bond_order": 0.29, "charge": -0.97, "hydrogen_bonds_accepted": 0}, {"atoms": "In6–O7", "group": "OH", "length_ang": 2.127, "bond_order": 0.46, "charge": -0.96, "hydrogen_bonds_accepted": 1, "angle_from_the_leaving_atom": 94}, {"atoms": "In6–O8", "group": "OH", "length_ang": 2.107, "bond_order": 0.48, "charge": -0.94, "hydrogen_bonds_accepted": 1, "angle_from_the_leaving_atom": 94}, {"atoms": "In6–O9", "group": "OH", "length_ang": 2.131, "bond_order": 0.45, "charge": -0.95, "hydrogen_bonds_accepted": 1, "angle_from_the_leaving_atom": 91}, {"atoms": "In6–O10", "group": "O(O)", "length_ang": 2.316, "bond_order": 0.29, "charge": -0.52, "hydrogen_bonds_accepted": 1, "angle_from_the_leaving_atom": 86}, {"atoms": "In6–O14", "group": "OH₂", "length_ang": 2.357, "bond_order": 0.23, "charge": -0.72, "hydrogen_bonds_accepted": 0, "angle_from_the_leaving_atom": 173}], "other_changing_bonds": [{"atoms": "O5–H25", "length_ang": 1.19, "bond_order": 0.43}, {"atoms": "O10–H21", "length_ang": 1.265, "bond_order": 0.37}, {"atoms": "O13–H21", "length_ang": 1.164, "bond_order": 0.48}, {"atoms": "O13–H25", "length_ang": 1.229, "bond_order": 0.4}]}, {"point": "intermediate 2", "what": "an intermediate with the bond whole, and a new group other than water on the metal", "molecules": "InSiH₁₀O₁₀⁻ + 2 H₂O", "free_energy_at_25_C_kJ_per_mol": {"ωB97M-V": 15.2, "PBE0-D3(BJ)": 16.4, "r²SCAN-D4": -7.6, "LC-ωPBE-D3(BJ)": 23.1, "ωB97M-V in C-PCM": -1.6}, "energy_without_thermal_terms_by_ωB97M-V_kJ_per_mol": -60.8, "centre": "In6", "centre's_charge": 1.52, "centre's_neighbours": [{"atoms": "In6–O5", "group": "OH(Si), which leaves", "length_ang": 2.498, "bond_order": 0.18, "charge": -0.9, "hydrogen_bonds_accepted": 0}, {"atoms": "In6–O7", "group": "OH", "length_ang": 2.13, "bond_order": 0.46, "charge": -0.94, "hydrogen_bonds_accepted": 1, "angle_from_the_leaving_atom": 81}, {"atoms": "In6–O8", "group": "OH", "length_ang": 2.136, "bond_order": 0.46, "charge": -0.95, "hydrogen_bonds_accepted": 1, "angle_from_the_leaving_atom": 82}, {"atoms": "In6–O9", "group": "OH₂", "length_ang": 2.338, "bond_order": 0.24, "charge": -0.74, "hydrogen_bonds_accepted": 0, "angle_from_the_leaving_atom": 80}, {"atoms": "In6–O10", "group": "O(O)", "length_ang": 2.193, "bond_order": 0.4, "charge": -0.57, "hydrogen_bonds_accepted": 1, "angle_from_the_leaving_atom": 85}, {"atoms": "In6–O13", "group": "OH", "length_ang": 2.123, "bond_order": 0.48, "charge": -0.95, "hydrogen_bonds_accepted": 1, "angle_from_the_leaving_atom": 173}]}, {"point": "saddle 3", "what": "Between the two ends of its descents, In6–O5 breaks.", "unstable_mode_per_cm": "47i", "that_mode_mostly_changes": ["O5–In6"], "free_energy_at_25_C_kJ_per_mol": {"ωB97M-V": 28.3, "PBE0-D3(BJ)": 24.0, "r²SCAN-D4": 12.4, "LC-ωPBE-D3(BJ)": 32.2, "ωB97M-V in C-PCM": 22.9}, "energy_without_thermal_terms_by_ωB97M-V_kJ_per_mol": -48.1, "centre": "In6", "centre's_charge": 1.57, "centre's_neighbours": [{"atoms": "In6–O5", "group": "OH(Si), which leaves", "length_ang": 3.049, "bond_order": 0.07, "charge": -0.92, "hydrogen_bonds_accepted": 0}, {"atoms": "In6–O7", "group": "OH", "length_ang": 2.08, "bond_order": 0.53, "charge": -0.93, "hydrogen_bonds_accepted": 1, "angle_from_the_leaving_atom": 78}, {"atoms": "In6–O8", "group": "OH", "length_ang": 2.068, "bond_order": 0.56, "charge": -0.93, "hydrogen_bonds_accepted": 1, "angle_from_the_leaving_atom": 75}, {"atoms": "In6–O9", "group": "OH", "length_ang": 2.092, "bond_order": 0.49, "charge": -0.9, "hydrogen_bonds_accepted": 2, "angle_from_the_leaving_atom": 74}, {"atoms": "In6–O10", "group": "O(O)", "length_ang": 2.131, "bond_order": 0.46, "charge": -0.58, "hydrogen_bonds_accepted": 1, "angle_from_the_leaving_atom": 177}], "other_imaginary_modes_counted_as_real_per_cm": ["32i"]}, {"point": "the products' complex", "molecules": "InH₈O₇⁻ + SiH₄O₄ + H₂O", "free_energy_at_25_C_kJ_per_mol": {"ωB97M-V": 5.2, "PBE0-D3(BJ)": 8.1, "r²SCAN-D4": -15.0, "LC-ωPBE-D3(BJ)": 12.8, "ωB97M-V in C-PCM": -3.3}, "energy_without_thermal_terms_by_ωB97M-V_kJ_per_mol": -64.8, "centre": "In6", "centre's_charge": 1.53, "centre's_neighbours": [{"atoms": "In6–O5", "group": "OH(Si), which leaves", "length_ang": 4.048, "bond_order": 0, "charge": -0.97, "hydrogen_bonds_accepted": 0}, {"atoms": "In6–O7", "group": "OH", "length_ang": 2.13, "bond_order": 0.47, "charge": -0.94, "hydrogen_bonds_accepted": 1}, {"atoms": "In6–O8", "group": "OH", "length_ang": 2.106, "bond_order": 0.48, "charge": -0.94, "hydrogen_bonds_accepted": 1}, {"atoms": "In6–O9", "group": "OH", "length_ang": 2.126, "bond_order": 0.47, "charge": -0.97, "hydrogen_bonds_accepted": 1}, {"atoms": "In6–O10", "group": "O(O)", "length_ang": 2.243, "bond_order": 0.33, "charge": -0.54, "hydrogen_bonds_accepted": 2}, {"atoms": "In6–O12", "group": "OH₂", "length_ang": 2.351, "bond_order": 0.23, "charge": -0.72, "hydrogen_bonds_accepted": 0}, {"atoms": "In6–O14", "group": "OH₂", "length_ang": 2.35, "bond_order": 0.24, "charge": -0.74, "hydrogen_bonds_accepted": 0}]}], "barrier": {"at_25_C_kJ_per_mol": {"ωB97M-V": 39.3, "PBE0-D3(BJ)": 31.2, "r²SCAN-D4": 39.5, "LC-ωPBE-D3(BJ)": 36.1, "ωB97M-V in C-PCM": 44.7}, "range_over_the_methods_kJ_per_mol": 13.5, "that_range_as_percent_of_ωB97M-V's_barrier": 34, "by_ωB97M-V_it_runs": "from the reactants' complex to saddle 3", "its_parts_by_ωB97M-V_kJ_per_mol": {"energy_in_a_vacuum": -7.7, "the_continuum": 40.9, "zero_point_energy": 1.7, "thermal_enthalpy": -3.3, "minus_T_times_entropy": 7.7}, "the_same_rise_by_the_structures'_B3LYP-D4_kJ_per_mol": 32.1}, "rates": [{"celsius": 25, "barrier_by_ωB97M-V_kJ_per_mol": 39.3, "log10_of_the_rate_per_second_with_1_mol_per_L_of_etchant": {"ωB97M-V": 5.9, "PBE0-D3(BJ)": 7.3, "r²SCAN-D4": 5.9, "LC-ωPBE-D3(BJ)": 6.5, "ωB97M-V in C-PCM": 5.0}}, {"celsius": 80, "barrier_by_ωB97M-V_kJ_per_mol": 41.1, "log10_of_the_rate_per_second_with_1_mol_per_L_of_etchant": {"ωB97M-V": 6.8, "PBE0-D3(BJ)": 7.4, "r²SCAN-D4": 6.8, "LC-ωPBE-D3(BJ)": 6.2, "ωB97M-V in C-PCM": 6.0}}], "another_path": {"mechanism": "binding first: the metal takes a new group, beside its waters or in place of one, and the bond breaks afterwards", "points": ["the reactants' complex", "saddle 1", "intermediate 1", {"point": "saddle 4", "what": "Between the two ends of its descents, H22 moves from O11 to O13 and H25 moves from O13 to O9.", "unstable_mode_per_cm": "827i", "that_mode_mostly_changes": ["O13–H25", "O9–H25", "O13–H22", "O11–H22"], "free_energy_at_25_C_kJ_per_mol": {"ωB97M-V": 10.5, "PBE0-D3(BJ)": 7.4, "r²SCAN-D4": -18.7, "LC-ωPBE-D3(BJ)": 13.3, "ωB97M-V in C-PCM": -3.2}, "energy_without_thermal_terms_by_ωB97M-V_kJ_per_mol": -52.2, "centre": "In6", "centre's_charge": 1.53, "centre's_neighbours": [{"atoms": "In6–O5", "group": "O(Si), which leaves", "length_ang": 2.149, "bond_order": 0.4, "charge": -1.06, "hydrogen_bonds_accepted": 1}, {"atoms": "In6–O7", "group": "OH", "length_ang": 2.117, "bond_order": 0.48, "charge": -0.96, "hydrogen_bonds_accepted": 1, "angle_from_the_leaving_atom": 164}, {"atoms": "In6–O8", "group": "OH", "length_ang": 2.12, "bond_order": 0.48, "charge": -0.96, "hydrogen_bonds_accepted": 1, "angle_from_the_leaving_atom": 92}, {"atoms": "In6–O9", "group": "OH₂", "length_ang": 2.267, "bond_order": 0.3, "charge": -0.79, "hydrogen_bonds_accepted": 1, "angle_from_the_leaving_atom": 86}, {"atoms": "In6–O11", "group": "OH(O)", "length_ang": 2.345, "bond_order": 0.26, "charge": -0.47, "hydrogen_bonds_accepted": 0, "angle_from_the_leaving_atom": 84}, {"atoms": "In6–O14", "group": "OH₂", "length_ang": 2.307, "bond_order": 0.26, "charge": -0.74, "hydrogen_bonds_accepted": 0, "angle_from_the_leaving_atom": 89}], "other_changing_bonds": [{"atoms": "O9–H25", "length_ang": 1.142, "bond_order": 0.49}, {"atoms": "O11–H22", "length_ang": 1.131, "bond_order": 0.5}, {"atoms": "O13–H22", "length_ang": 1.312, "bond_order": 0.35}, {"atoms": "O13–H25", "length_ang": 1.296, "bond_order": 0.36}]}, {"point": "intermediate 3", "what": "an intermediate with the bond whole, and a new group other than water on the metal", "molecules": "InSiH₈O₉⁻ + 3 H₂O", "free_energy_at_25_C_kJ_per_mol": {"ωB97M-V": -4.7, "PBE0-D3(BJ)": -7.2, "r²SCAN-D4": -21.9, "LC-ωPBE-D3(BJ)": -0.1, "ωB97M-V in C-PCM": -16.1}, "energy_without_thermal_terms_by_ωB97M-V_kJ_per_mol": -81.1, "centre": "In6", "centre's_charge": 1.57, "centre's_neighbours": [{"atoms": "In6–O5", "group": "O(Si), which leaves", "length_ang": 2.111, "bond_order": 0.44, "charge": -1.06, "hydrogen_bonds_accepted": 1}, {"atoms": "In6–O7", "group": "OH", "length_ang": 2.078, "bond_order": 0.55, "charge": -0.94, "hydrogen_bonds_accepted": 1, "angle_from_the_leaving_atom": 121}, {"atoms": "In6–O8", "group": "OH₂", "length_ang": 2.281, "bond_order": 0.29, "charge": -0.75, "hydrogen_bonds_accepted": 0, "angle_from_the_leaving_atom": 90}, {"atoms": "In6–O9", "group": "OH", "length_ang": 2.16, "bond_order": 0.41, "charge": -0.92, "hydrogen_bonds_accepted": 2, "angle_from_the_leaving_atom": 94}, {"atoms": "In6–O10", "group": "O(O)", "length_ang": 2.152, "bond_order": 0.43, "charge": -0.59, "hydrogen_bonds_accepted": 1, "angle_from_the_leaving_atom": 109}]}, {"point": "saddle 5", "what": "Between the two ends of its descents, In6–O5 breaks, H24 moves from O12 to O5 and H28 moves from O7 to O12.", "unstable_mode_per_cm": "1074i", "that_mode_mostly_changes": ["O5–H24", "O12–H24", "O7–H28", "O12–H28"], "free_energy_at_25_C_kJ_per_mol": {"ωB97M-V": 31.3, "PBE0-D3(BJ)": 27.5, "r²SCAN-D4": 0.0, "LC-ωPBE-D3(BJ)": 33.8, "ωB97M-V in C-PCM": 21.8}, "energy_without_thermal_terms_by_ωB97M-V_kJ_per_mol": -27.9, "centre": "In6", "centre's_charge": 1.52, "centre's_neighbours": [{"atoms": "In6–O5", "group": "OH(Si), which leaves", "length_ang": 2.405, "bond_order": 0.23, "charge": -0.95, "hydrogen_bonds_accepted": 1}, {"atoms": "In6–O7", "group": "OH", "length_ang": 2.161, "bond_order": 0.41, "charge": -0.87, "hydrogen_bonds_accepted": 1, "angle_from_the_leaving_atom": 83}, {"atoms": "In6–O8", "group": "OH", "length_ang": 2.157, "bond_order": 0.41, "charge": -0.93, "hydrogen_bonds_accepted": 2, "angle_from_the_leaving_atom": 84}, {"atoms": "In6–O11", "group": "O(O)", "length_ang": 2.215, "bond_order": 0.37, "charge": -0.59, "hydrogen_bonds_accepted": 1, "angle_from_the_leaving_atom": 85}, {"atoms": "In6–O13", "group": "OH₂", "length_ang": 2.304, "bond_order": 0.26, "charge": -0.74, "hydrogen_bonds_accepted": 0, "angle_from_the_leaving_atom": 84}, {"atoms": "In6–O14", "group": "OH", "length_ang": 2.107, "bond_order": 0.53, "charge": -1.03, "hydrogen_bonds_accepted": 0, "angle_from_the_leaving_atom": 173}], "other_changing_bonds": [{"atoms": "O5–H24", "length_ang": 1.208, "bond_order": 0.41}, {"atoms": "O7–H28", "length_ang": 1.292, "bond_order": 0.35}, {"atoms": "O12–H24", "length_ang": 1.211, "bond_order": 0.42}, {"atoms": "O12–H28", "length_ang": 1.14, "bond_order": 0.49}], "other_imaginary_modes_counted_as_real_per_cm": ["15i"]}, "the products' complex"], "barrier_at_25_C_kJ_per_mol": {"ωB97M-V": 42.3, "PBE0-D3(BJ)": 34.7, "r²SCAN-D4": 27.1, "LC-ωPBE-D3(BJ)": 37.7, "ωB97M-V in C-PCM": 43.6}}, "net_reaction": {"about": "That bond's reaction with the neutral reagent, between separate molecules in the continuum with no explicit water, each at 1 mol/L but for water, which is pure. Against eight measured equilibria, ωB97M-V's net reactions are 28 kJ/mol (109%) too favourable for the four in which HF replaces a borate's OH, and 6 (47%) off on average for the rest.", "smiles": "OO + O[Si](O)(O)[O][In-]([OH])([OH])[OH] >> O[O][In-]([OH])([OH])[OH] + O[Si](O)(O)O", "free_energy_at_25_C_kJ_per_mol": {"ωB97M-V": 23.0, "PBE0-D3(BJ)": 25.5, "r²SCAN-D4": 22.3, "LC-ωPBE-D3(BJ)": 25.5, "CCSD(T)": 23.8, "ωB97M-V in C-PCM": 26.7}, "energy_without_thermal_terms_by_ωB97M-V_kJ_per_mol": 39.8}, "other_saddles_or_held_points": {"about": "These are the structures' own B3LYP-D4 energies, with no thermal terms, above the reactants' complex. None is on the paths above.", "list": [{"between": ["the products' complex", "intermediate 1"], "is_a_saddle": true, "energy_kJ_per_mol": 42.1, "changing_bonds_ang": ["O–In 2.30", "O–H 1.40", "O–H 1.08", "O–H 1.12", "O–H 1.33"]}]}, "starts_in_the_search": 10043, "series": ["[M(OH)₃–OSi(OH)₃]⁻, in which what changes is the element M", "[In(OH)₃–OSi(OH)₃]⁻ with each etchant"], "structures_ang": {"the separate cluster": ["O 1.597 2.347 1.459", "Si 1.015 1.554 0.130", "O -0.502 2.087 -0.221", "O 2.081 2.113 -1.004", "O 1.033 -0.043 0.291", "In -0.517 -1.424 0.043", "O -0.209 -2.607 -1.619", "O -2.069 -0.060 -0.303", "O -0.639 -2.397 1.858", "H 1.148 2.174 2.299", "H -1.187 1.357 -0.302", "H 1.945 1.813 -1.915", "H 0.020 -3.505 -1.333", "H -2.497 -0.241 -1.154", "H -1.220 -3.168 1.772"], "the reactants' complex": ["O -1.210 2.540 -0.214", "Si -0.054 2.191 0.908", "O -0.675 2.191 2.431", "O 0.995 3.469 0.975", "O 0.663 0.795 0.541", "In -0.197 -0.896 -0.514", "O -1.851 0.212 -1.252", "O -1.247 -1.824 1.084", "O 1.604 -2.035 -0.464", "O 3.230 0.670 0.042", "O 3.255 -0.195 -1.120", "O -1.879 -0.157 3.009", "O 0.854 0.020 -2.437", "O -0.867 -2.555 -2.085", "H -1.552 1.706 -0.669", "H -1.140 1.349 2.685", "H 1.399 3.747 0.140", "H -2.667 -0.133 -0.860", "H -0.726 -2.557 1.443", "H 1.727 -2.399 0.425", "H 2.241 0.772 0.234", "H 2.718 -1.015 -0.807", "H -2.846 -0.097 3.004", "H -1.647 -0.810 2.271", "H 1.789 0.163 -2.151", "H 0.501 0.902 -2.636", "H -0.584 -3.444 -1.815", "H -1.834 -2.610 -2.170"], "saddle 1": ["O -1.416 2.526 -1.480", "Si -0.163 2.555 -0.410", "O -0.652 3.041 1.082", "O 0.852 3.789 -0.842", "O 0.552 1.111 -0.364", "In -0.286 -0.811 -0.876", "O 1.448 -1.461 -1.853", "O -1.298 -1.136 0.921", "O -1.680 0.004 -2.223", "O 1.598 -2.191 1.096", "O 2.693 -2.471 0.194", "O -1.479 0.930 2.550", "O 2.007 0.384 1.734", "O -0.963 -3.040 -1.394", "H -1.630 1.603 -1.819", "H -0.991 2.307 1.660", "H 1.138 3.812 -1.767", "H 1.943 -0.678 -2.136", "H -0.860 -1.859 1.395", "H -2.548 -0.412 -2.112", "H 1.498 0.617 2.525", "H 2.312 -2.116 -0.676", "H -2.407 0.974 2.821", "H -1.419 0.133 1.935", "H 1.794 -1.261 1.409", "H 1.468 0.738 0.967", "H -0.228 -3.579 -1.731", "H -1.283 -3.508 -0.606"], "intermediate 1": ["O 0.168 -3.191 0.390", "Si 0.607 -1.975 1.410", "O 1.927 -2.636 2.163", "O -0.547 -1.707 2.554", "O 0.925 -0.612 0.612", "In -0.436 1.064 0.376", "O -1.464 0.739 2.208", "O -1.802 0.084 -0.895", "O 1.045 2.510 0.827", "O 0.561 1.554 -1.858", "O 1.633 2.506 -1.669", "O 1.682 -0.823 -1.942", "O -0.816 -2.113 -1.919", "O -1.678 3.027 -0.103", "H -0.235 -2.896 -0.465", "H 2.243 -2.182 2.957", "H -0.945 -0.781 2.524", "H -1.146 1.357 2.883", "H -2.599 -0.125 -0.386", "H 1.733 2.087 1.363", "H 1.047 0.686 -2.033", "H 1.571 2.626 -0.658", "H 0.924 -1.369 -2.238", "H 1.545 -0.811 -0.953", "H -1.257 -1.276 -1.556", "H -1.472 -2.547 -2.483", "H -1.115 3.819 -0.130", "H -2.098 2.985 -0.978"], "saddle 2": ["O -1.669 2.308 -0.869", "Si -0.359 2.445 0.088", "O -0.726 2.776 1.652", "O 0.477 3.750 -0.473", "O 0.493 1.055 -0.008", "In -0.205 -0.992 -0.669", "O 1.069 -1.052 -2.372", "O -1.187 -1.394 1.151", "O -1.951 -0.166 -1.570", "O 1.699 -1.806 0.368", "O 2.708 -2.099 -0.643", "O -1.680 0.562 2.831", "O 2.346 0.315 1.331", "O -0.655 -3.219 -1.298", "H -1.851 1.362 -1.204", "H -1.099 1.997 2.151", "H 1.160 4.127 0.100", "H 1.302 -0.144 -2.614", "H -0.699 -2.072 1.641", "H -1.885 -0.254 -2.533", "H 2.134 -0.753 0.918", "H 2.263 -1.709 -1.459", "H -2.643 0.587 2.933", "H -1.501 -0.194 2.182", "H 1.437 0.820 0.676", "H 3.193 0.613 0.965", "H -1.537 -3.516 -1.017", "H -0.636 -3.348 -2.260"], "intermediate 2": ["O -0.247 -3.320 0.317", "Si 0.861 -2.554 1.235", "O 2.136 -3.578 1.307", "O 0.362 -2.154 2.731", "O 1.215 -1.103 0.509", "In -0.731 0.441 0.242", "O -0.879 0.073 2.335", "O -1.654 -1.315 -0.549", "O 0.952 1.971 0.783", "O 0.076 0.825 -1.760", "O 0.767 2.107 -1.848", "O 2.032 -0.889 -1.989", "O -2.227 1.937 0.061", "O -1.401 3.668 -1.713", "H -0.897 -2.639 -0.072", "H 2.851 -3.381 1.929", "H -0.167 -1.280 2.710", "H -1.816 0.019 2.574", "H -2.590 -1.328 -0.298", "H 1.733 1.509 1.128", "H 1.275 -0.224 -2.036", "H 1.179 2.233 -0.147", "H 1.761 -1.632 -2.550", "H 1.609 -1.130 -0.413", "H -2.411 2.330 0.927", "H 0.005 2.750 -1.919", "H -2.002 3.626 -2.471", "H -1.791 3.039 -1.022"], "saddle 3": ["O -0.032 2.509 -1.758", "Si -0.275 1.133 -2.601", "O -0.329 1.632 -4.162", "O -1.665 0.351 -2.238", "O 0.911 0.051 -2.267", "In 0.586 -0.470 0.720", "O 0.542 1.608 0.634", "O 2.422 -1.278 0.216", "O -1.113 -1.270 -0.202", "O 0.254 -0.784 2.801", "O -0.221 -2.142 3.038", "O -1.915 0.728 3.361", "O 3.423 0.520 -1.469", "O -2.729 -1.618 1.961", "H 0.188 2.298 -0.798", "H -0.570 0.983 -4.839", "H -1.562 -0.298 -1.480", "H -0.071 1.930 1.313", "H 2.910 -1.486 1.028", "H -0.903 -2.139 -0.579", "H 1.850 0.338 -2.120", "H -1.164 -2.093 2.735", "H -1.061 0.245 3.192", "H -1.858 1.532 2.824", "H 4.113 0.126 -2.023", "H 3.193 -0.178 -0.790", "H -2.690 -0.739 2.393", "H -2.234 -1.490 1.109"], "the products' complex": ["O 3.761 -2.998 0.373", "Si 2.441 -2.018 0.356", "O 2.227 -1.595 1.919", "O 1.159 -2.854 -0.223", "O 2.768 -0.723 -0.593", "In -0.952 0.437 0.505", "O 0.103 -0.154 2.259", "O -1.095 -1.556 -0.158", "O -0.917 2.541 0.812", "O 0.715 0.845 -0.938", "O 1.164 2.227 -0.784", "O -2.986 0.235 1.666", "O -0.671 0.842 -3.176", "O -2.487 0.946 -1.200", "H 4.107 -3.306 -0.477", "H 1.406 -1.019 2.096", "H 0.266 -2.366 -0.232", "H 0.316 0.633 2.783", "H -1.547 -1.591 -1.014", "H -0.667 2.728 1.729", "H -3.374 1.104 1.863", "H 0.462 2.583 -0.162", "H -2.855 -0.184 2.534", "H 1.997 -0.087 -0.749", "H -0.496 1.659 -3.667", "H -0.036 0.854 -2.396", "H -1.955 0.982 -2.042", "H -2.853 1.837 -1.084"], "saddle 4": ["O -2.138 2.294 0.750", "Si -1.182 2.105 -0.576", "O -0.835 3.647 -1.037", "O -2.014 1.404 -1.823", "O 0.111 1.210 -0.213", "In -0.118 -0.728 0.688", "O 0.097 -2.768 1.212", "O -1.653 -0.019 1.967", "O -1.426 -1.220 -1.097", "O 2.213 -2.575 -0.278", "O 1.664 -1.308 -0.721", "O 2.236 2.144 1.053", "O 0.311 -1.864 -2.665", "O 1.512 -0.151 2.215", "H -2.085 1.470 1.322", "H -0.428 3.779 -1.905", "H -1.983 0.422 -1.756", "H 0.256 -2.849 2.164", "H -2.387 -0.651 2.001", "H -2.052 -1.941 -0.934", "H 1.490 -2.867 0.364", "H 1.131 -1.563 -1.686", "H 2.003 2.936 1.560", "H 1.422 1.924 0.512", "H -0.696 -1.552 -1.910", "H 0.395 -1.193 -3.359", "H 2.235 -0.799 2.233", "H 1.921 0.711 1.918"], "intermediate 3": ["O -2.266 -2.056 -0.774", "Si -0.683 -2.057 -1.221", "O -0.195 -3.629 -1.346", "O -0.468 -1.504 -2.752", "O 0.196 -1.193 -0.173", "In -0.392 0.513 0.924", "O -0.177 0.591 2.989", "O 1.724 1.351 0.781", "O -2.501 0.083 0.744", "O -0.783 2.117 -0.455", "O -2.217 2.263 -0.703", "O 2.424 0.863 3.364", "O 0.048 1.156 -2.798", "O 2.676 -0.503 -0.940", "H -2.500 -1.296 -0.161", "H -0.395 -4.212 -0.600", "H -0.297 -0.527 -2.824", "H -0.770 -0.043 3.420", "H 2.160 1.239 1.666", "H -2.946 0.086 1.604", "H 2.230 0.782 0.143", "H -2.592 1.491 -0.194", "H 1.434 0.721 3.398", "H 2.592 1.646 3.909", "H -0.438 1.642 -3.479", "H -0.261 1.543 -1.925", "H 2.626 -0.195 -1.858", "H 1.772 -0.869 -0.740"], "saddle 5": ["O 0.963 2.577 -0.326", "Si -0.412 2.124 0.441", "O -1.762 2.302 -0.463", "O -0.652 3.099 1.739", "O -0.237 0.540 0.836", "In -0.033 -1.043 -0.963", "O -1.568 -2.104 0.126", "O 1.318 0.427 -1.782", "O 2.012 -0.119 2.193", "O -0.933 0.765 -3.187", "O -1.557 0.195 -1.989", "O -1.811 -0.753 2.113", "O 1.569 -2.018 0.374", "O 0.261 -2.589 -2.363", "H 1.284 1.837 -0.928", "H -1.830 1.522 -1.108", "H 0.094 3.262 2.334", "H -1.286 -3.012 0.314", "H 2.131 0.031 -2.128", "H 1.173 0.234 1.803", "H 0.022 0.799 -2.912", "H 0.766 -2.239 -3.112", "H -2.690 -0.344 2.135", "H -1.049 -0.002 1.547", "H 1.788 -0.365 3.104", "H 1.864 -1.403 1.102", "H 2.366 -2.239 -0.134", "H -1.789 -1.481 1.236"]}, "run_times": ["search by a learned potential (OrbMol-v2) plus a model of solvation (28 atoms): 862 s on 32 vCPUs (AMD EPYC).", "convergence of saddles, with the descents to their ends, by B3LYP-D4 in C-PCM water, in PySCF, 10 runs (28 atoms): 374 to 866 s each on 16 vCPUs (AMD EPYC, Intel Xeon).", "relaxation of the lowest candidates by B3LYP-D4 in C-PCM water, in PySCF, 10 runs (28 atoms): 364 to 848 s each on 16 vCPUs (AMD EPYC, Intel Xeon).", "search by a learned potential (OrbMol-v2) plus a model of solvation, 5 runs (13 to 28 atoms): 121 to 1,529 s each on 16 vCPUs (AMD EPYC, Intel Xeon).", "vibrations by B3LYP-D4 in C-PCM water, in PySCF, 16 runs (28 atoms): 643 to 1,576 s each on 32 vCPUs (AMD EPYC, Intel Xeon).", "def2-TZVPD single points in PySCF, in four functionals in SMD water, and in ωB97M-V also in C-PCM and a vacuum, 20 runs (28 atoms): 663 to 1,257 s each on 8 vCPUs (AMD EPYC, Intel Xeon).", "relaxation of the lowest candidates by B3LYP-D4 in C-PCM water, in PySCF (15 atoms): 249 s on 8 vCPUs (AMD EPYC).", "vibrations by B3LYP-D4 in C-PCM water, in PySCF (15 atoms): 254 s on 16 vCPUs (AMD EPYC).", "relaxation of the lowest candidates by B3LYP-D4 in C-PCM water, in PySCF, 4 runs (4 to 13 atoms): 19 to 130 s each on 4 vCPUs (AMD EPYC).", "vibrations by B3LYP-D4 in C-PCM water, in PySCF, 4 runs (4 to 13 atoms): 13 to 184 s each on 4 vCPUs (AMD EPYC, Intel Xeon).", "search by a learned potential (OrbMol-v2) plus a model of solvation, 3 runs (4 to 10 atoms): 60 to 247 s each on 4 vCPUs (AMD EPYC, Intel Xeon).", "def2-TZVPD single points in PySCF, in four functionals in SMD water, and in ωB97M-V also in C-PCM and a vacuum, 5 runs (4 to 15 atoms): 22 to 323 s each on 4 vCPUs (AMD EPYC, Intel Xeon)."]}